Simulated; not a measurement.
{"formula": "Ag5ScF8", "space_group": "C2", "property": "orbital make-up of the electronic states", "method": {"name": "r²SCAN, with Löwdin's projections of the states", "program": "our DFT code", "known_error": "In our tests on 61 crystals, our DFT code and VASP agreed within 0.05 eV on a centre and 1 point on a share nine times in ten, but another choice of orbitals often changes a share by 10 to 60% of itself, and typically moves a centre by 0.1 eV, or by 0.3 for an early metal's d and 0.7 for a metal's p."}, "notes": ["Our DFT code projects the states on free atoms' orbitals, made orthogonal by Löwdin's method, and our own script averages over energy, so counts and shares are approximate.", "A shell's centre is the mean energy of the middle 80% of its filled states, over all its element's atoms, and its marks are the means around their 10% and 90% points. Its count includes its share of the bonds, so a formally empty shell has one too.", "What a shell has below the lowest energy that is counted, as in the 2s bands of N, O and F, is left out, so its count can be short.", "Energies are from the valence-band top, and states are counted down to −12 eV. A shell may have gaps between its marks, so its centre is a mean and needn't be a level. Weight in a distant band can pull a mark far out, and the centre too.", "The shares of the highest filled and the lowest empty state are means over any states that are degenerate with them. Those within 0.3 eV can differ, since a flatter band nearby can outweigh that state.", "The d shell of Sc is wide enough to take in part of the neighbours' states, so its weight in the filled states can be too high.", "The remaining notes are on the crystal's structure and ground state.", "r²SCAN puts Cu's and Ag's filled d levels too high, so such a compound's gap is typically 1 to 2 eV too narrow, and can close."], "caution": "Some of these results are doubtful; see the notes after them.", "values": {"filled_shells": {"Ag 4d": {"electrons_per_atom": 9.9, "centre_eV": -1.09, "lower_mark_eV": -3.0, "upper_mark_eV": -0.3}, "Sc 3d": {"electrons_per_atom": 1.0, "centre_eV": -4.82, "lower_mark_eV": -5.3, "upper_mark_eV": -2.5}, "F 2p": {"electrons_per_atom": 5.7, "centre_eV": -4.02, "lower_mark_eV": -5.1, "upper_mark_eV": -1.8}}, "shares_within_0.3_eV_of_the_valence_band_top_percent": {"Ag 4d": 77, "F 2p": 22, "the rest": 1}, "shares_within_0.3_eV_of_the_conduction_band_bottom_percent": {"F 2p": 5, "Ag 4d": 5, "the rest": 90}, "shares_of_the_highest_filled_state_percent": {"Ag 4d": 73, "F 2p": 26, "the rest": 1}, "shares_of_the_lowest_empty_state_percent": {"Ag 4d": 6, "F 2p": 3, "the rest": 91}}, "structure": {"cell": {"a": 9.285, "b": 7.385, "c": 7.308, "beta": 125.32}, "sites": [["Ag", "2a", 0, 0, 0], ["Ag", "4c", 0.1649, 0.2396, 0.5366], ["Ag", "4c", 0.1527, 0.4824, 0.9844], ["Sc", "2b", 0, 0.7411, 0.5], ["F", "4c", 0.0013, 0.7457, 0.2223], ["F", "4c", 0.0999, 0.1983, 0.8356], ["F", "4c", 0.1863, 0.5468, 0.6514], ["F", "4c", 0.1976, 0.9225, 0.6272]], "relaxed_in": "r²SCAN", "starting_structure": "a calculated one from the Alexandria database"}, "ground_state": {"method": "r²SCAN", "program": "our DFT code", "energy_above_hull_meV_per_atom": 29, "magnetic_order": "none"}, "notes_on_the_results": {"notes": ["The rest of the states lies in shells that aren't named, such as most elements' outer s, or in no orbital, as between the atoms. At the conduction-band bottom it is so large that the named shells are a poor description. Most metals' empty p shells aren't projected on, so their neighbours' counts and shares take in part of that weight.", "The remaining notes are on the crystal's structure and ground state.", "Another structure of this formula, one built by analogy with a form of TlAg₅F₈, in space group I-4, lies 13 meV per atom below the crystal."]}, "run_times": {"this_property": ["Our DFT code, r²SCAN single point with density of states (14 atoms, 5×5×5 k-mesh, 11×11×11 k-mesh for the density of states): 64 s on 16 vCPUs (AMD EPYC)."]}}